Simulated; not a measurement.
{"material": "amorphous Si₈₁Ca₁₉ oxynitride with 77% N", "family": "silicate glasses and oxynitrides", "design": {"base": "Si", "second": "Ca", "second_percent": 19, "third": null, "third_percent": 0, "fourth": null, "fourth_percent": 0, "nitrogen": 77}, "nominal_atomic_percent": {"Ca": 8.24, "N": 43.62, "O": 13.03, "Si": 35.11}, "method": "One cell of this glass, which learned potentials quenched from the melt and DFT then relaxed. One cell's values scatter about the glass's. Springs kept the hot anions from pairing. So fast a quench leaves more disorder than a real glass has, and the composition may really crystallise or unmix. VASP then calculated the cells in r²SCAN+rVV10 at one k-point, without spin. A cell counts as relaxed if no force is over 0.15 eV/Å. A learned potential proposes how the ions follow a strain or a field, and directions in which it slides are pinned. That can leave one cell's modulus a fifth too high. The moduli are Voigt's averages, an upper bound. Neighbours are counted within 1.32 times the cation's usual distance to its three nearest anions, and their means are over the cations. The mean bond length averages each kind of bond's median. The formation energy is from the elements' crystals and molecules, whose runs had their own cutoff and k-meshes, with no correction. The electrons' responses are plain r²SCAN's. The spectrum is of independent electrons on a finer mesh, with the empty bands raised by HSE06's shift. Tauc's line is fitted where α is 30,000 to 200,000 per cm, and no gap is given where it ends well below the cells' lowest transitions. The index is at 633 nm, from ε∞ in a finite field, with that spectrum's dispersion.", "check_against_measurements": {"summary": "Against measurements on dense films and bulk glasses of oxides and oxynitrides, this method's mean error, and its root-mean-square error in a change, were: density 1% low and 5% (45 cases); Young's modulus 18% low and 21% (29 cases); index 1% high and 3% (34 cases); dielectric constant κ 3% low and 37% (76 cases); Tauc gap 13% low and 23% (31 cases, and 1 with no value). Over amorphous materials of all sorts, they were 1% high and 2% for 50 bond lengths, and 1% high and 13% for 53 coordination numbers. No formation energy or thermal conductivity was compared.", "properties": {"density": {"bar": "met", "least_change_taken_as_resolved": "12%"}, "Young's modulus": {"bar": "missed, with an error in a change of 21% (23% among films), against a bar of 11% and 64% for predicting no change", "least_change_taken_as_resolved": "26%"}, "refractive index": {"bar": "missed, with an error in a change of 4.1% among films, against a bar of 3.5% and 19% for predicting no change", "least_change_taken_as_resolved": "7%"}, "dielectric constant κ": {"bar": "missed, with an error in a change of 37% (45% among films), against a bar of 15% and 90% for predicting no change", "least_change_taken_as_resolved": "45%"}, "Tauc gap": {"bar": "missed, with an error in a change of 23%, against a bar of 9% and 39% for predicting no change", "least_change_taken_as_resolved": "26%"}, "mean bond length": {"bar": "missed, with an error in a change of 2.7% among films, against a bar of 2% and 22% for predicting no change", "least_change_taken_as_resolved": "4%"}, "mean coordination number": {"bar": "missed, with an error in a change of 13% (15% among films), against a bar of 10% and 69% for predicting no change", "least_change_taken_as_resolved": "17%"}}}, "atoms_in_the_cell": {"Ca": 8, "N": 42, "O": 13, "Si": 34}, "density_g_per_cm3": 2.938, "youngs_modulus_gpa": 171.896, "mean_coordination": 4.357, "mean_bond_length_angstrom": 1.913, "formation_energy_ev_per_atom": -1.589, "static_dielectric_constant": 8.884, "refractive_index": 1.929, "tauc_gap_ev": 4.768, "bulk_modulus_gpa": 113.524, "shear_modulus_gpa": 68.889, "electronic_dielectric_constant": 3.619, "hse06_gap_between_levels_at_gamma_ev": 3.843, "failures": [], "structure_from_the_learned_potential": {"cubic_cell_side_angstrom": 10.552, "positions_angstrom": {"Ca": [[6.508, 10.088, 1.873], [9.879, 0.187, 6.331], [9.019, 4.865, 6.526], [0.449, 2.408, 3.545], [6.855, 6.043, 10.285], [5.294, 8.129, 3.756], [5.831, 0.703, 7.106], [6.854, 4.622, 4.277]], "N": [[4.326, 6.807, 7.173], [5.499, 10.46, 4.176], [0.375, 9.052, 4.925], [6.15, 10.196, 9.214], [9.381, 6.636, 4.446], [7.564, 8.85, 3.649], [9.067, 1.211, 2.624], [8.878, 10.374, 8.399], [10.238, 8.094, 9.878], [2.441, 9.907, 2.959], [1.024, 9.911, 8.061], [2.705, 3.366, 6.796], [7.69, 7.948, 8.603], [0.755, 5.794, 0.234], [6.407, 2.514, 3.306], [5.944, 4.774, 8.492], [7.84, 0.82, 5.227], [3.668, 6.053, 1.785], [7.034, 6.327, 6.385], [10.535, 3.435, 0.2], [2.046, 7.016, 8.732], [4.19, 2.233, 5.198], [4.861, 2.124, 8.974], [10.184, 6.963, 7.175], [1.871, 2.215, 9.241], [10.487, 9.267, 1.863], [0.186, 4.63, 2.842], [6.477, 1.506, 0.701], [4.203, 1.688, 2.418], [10.378, 0.594, 10.487], [3.339, 0.687, 7.478], [5.168, 3.922, 0.68], [3.714, 0.511, 0.061], [0.741, 4.63, 8.186], [2.852, 8.987, 5.924], [8.298, 9.484, 0.534], [9.118, 6.934, 1.923], [2.265, 8.202, 0.708], [3.36, 4.475, 9.526], [8.949, 5.558, 9.218], [1.608, 0.981, 5.245], [1.374, 7.053, 3.045]], "O": [[2.352, 3.89, 1.463], [1.929, 6.272, 6.152], [3.648, 8.996, 8.51], [5.052, 4.699, 5.791], [8.664, 8.605, 6.14], [3.652, 6.896, 4.425], [8.724, 3.249, 4.605], [4.524, 7.072, 10.031], [2.923, 4.557, 4.136], [6.351, 9.108, 6.214], [1.596, 1.53, 1.474], [6.782, 6.387, 3.097], [4.914, 8.53, 1.622]], "Si": [[1.121, 6.215, 7.556], [8.063, 1.887, 3.887], [10.361, 4.789, 9.683], [9.452, 8.281, 0.945], [9.236, 7.147, 8.679], [7.021, 9.964, 4.801], [3.69, 3.866, 5.449], [3.194, 7.323, 5.938], [10.346, 10.07, 9.124], [10.37, 6.242, 3.05], [5.637, 5.637, 7.082], [2.199, 3.72, 8.434], [7.705, 9.643, 9.34], [0.82, 4.48, 1.325], [5.486, 0.873, 10.093], [3.303, 1.298, 9.12], [3.024, 0.687, 1.7], [8.099, 7.312, 3.329], [3.867, 7.573, 0.937], [1.252, 7.315, 10.211], [1.48, 8.666, 2.23], [2.775, 6.016, 3.298], [9.999, 7.854, 5.566], [5.624, 2.511, 1.687], [0.814, 1.946, 0.021], [7.335, 7.934, 6.857], [4.973, 3.771, 9.406], [1.816, 9.891, 4.711], [2.83, 1.684, 6.179], [3.715, 7.407, 8.644], [3.585, 4.642, 0.736], [2.56, 9.708, 7.51], [5.037, 1.479, 3.907], [9.528, 0.139, 1.408]]}}, "structure_relaxed_by_dft": {"cubic_cell_side_angstrom": 10.541, "positions_angstrom": {"Ca": [[6.49, 10.079, 1.879], [9.873, 0.17, 6.315], [8.975, 4.815, 6.675], [0.428, 2.429, 3.573], [6.861, 5.953, 10.32], [5.283, 8.122, 3.775], [5.806, 0.702, 7.085], [6.916, 4.643, 4.296]], "N": [[4.327, 6.794, 7.163], [5.503, 10.452, 4.166], [0.369, 9.033, 4.929], [6.138, 10.199, 9.184], [9.356, 6.629, 4.427], [7.553, 8.846, 3.638], [9.061, 1.217, 2.622], [8.87, 10.373, 8.386], [10.224, 8.102, 9.858], [2.434, 9.908, 2.963], [1.026, 9.907, 8.043], [2.703, 3.359, 6.789], [7.673, 7.948, 8.604], [0.745, 5.8, 0.23], [6.419, 2.517, 3.312], [5.977, 4.746, 8.458], [7.828, 0.821, 5.24], [3.655, 6.049, 1.776], [7.039, 6.321, 6.382], [10.519, 3.435, 0.2], [2.039, 7.004, 8.717], [4.195, 2.225, 5.2], [4.852, 2.117, 8.951], [10.16, 6.949, 7.169], [1.859, 2.209, 9.224], [10.462, 9.254, 1.863], [0.214, 4.633, 2.837], [6.475, 1.51, 0.694], [4.213, 1.703, 2.417], [10.375, 0.587, 10.479], [3.341, 0.681, 7.462], [5.19, 3.94, 0.659], [3.71, 0.53, 0.066], [0.73, 4.621, 8.178], [2.855, 8.972, 5.914], [8.284, 9.486, 0.528], [9.091, 6.915, 1.907], [2.263, 8.209, 0.706], [3.368, 4.468, 9.496], [8.932, 5.555, 9.204], [1.601, 0.975, 5.245], [1.364, 7.052, 3.033]], "O": [[2.367, 3.886, 1.435], [1.928, 6.249, 6.139], [3.642, 8.986, 8.508], [5.06, 4.693, 5.769], [8.644, 8.603, 6.132], [3.64, 6.879, 4.407], [8.766, 3.221, 4.625], [4.522, 7.055, 10.021], [2.92, 4.539, 4.125], [6.33, 9.096, 6.208], [1.589, 1.539, 1.482], [6.755, 6.388, 3.096], [4.904, 8.524, 1.64]], "Si": [[1.112, 6.205, 7.54], [8.065, 1.876, 3.894], [10.346, 4.791, 9.681], [9.426, 8.272, 0.942], [9.214, 7.152, 8.674], [7.019, 9.951, 4.801], [3.69, 3.858, 5.44], [3.192, 7.306, 5.924], [10.34, 10.06, 9.111], [10.356, 6.239, 3.043], [5.636, 5.629, 7.066], [2.193, 3.713, 8.422], [7.689, 9.646, 9.324], [0.835, 4.479, 1.313], [5.483, 0.884, 10.076], [3.291, 1.289, 9.104], [3.024, 0.703, 1.704], [8.082, 7.31, 3.316], [3.864, 7.569, 0.938], [1.252, 7.318, 10.198], [1.472, 8.667, 2.234], [2.753, 5.997, 3.285], [9.97, 7.833, 5.556], [5.633, 2.525, 1.683], [0.81, 1.945, 0.025], [7.319, 7.931, 6.86], [4.976, 3.761, 9.372], [1.81, 9.873, 4.708], [2.827, 1.68, 6.17], [3.711, 7.395, 8.631], [3.6, 4.649, 0.716], [2.564, 9.695, 7.495], [5.045, 1.486, 3.905], [9.513, 0.138, 1.403]]}}, "run_times": ["melt and quench on the learned potential PET-MAD-S 1.6 (with VASP's single points, to correct its pressure), 6 runs (97 to 104 atoms): 3,283 to 6,661 s each on 4 vCPUs (AMD EPYC, Intel Xeon).", "r²SCAN+rVV10 relaxation in VASP, 6 runs (97 to 104 atoms): 339 to 1,431 s each on 16 vCPUs (AMD EPYC, Intel Xeon).", "r²SCAN response to a field in VASP, 3 runs (97 to 104 atoms): 1,112 to 1,465 s each on 16 vCPUs (AMD EPYC).", "r²SCAN+rVV10 force constants in VASP, 3 runs (97 to 104 atoms): 435 to 548 s each on 16 vCPUs (AMD EPYC, Intel Xeon).", "r²SCAN+rVV10 elastic constants in VASP, 6 runs (97 to 104 atoms): 571 to 6,803 s each on 16 vCPUs (AMD EPYC).", "HSE06 levels in VASP, 4 runs (97 to 104 atoms): 102 to 819 s each on 16 vCPUs (AMD EPYC, Intel Xeon).", "r²SCAN optical spectrum in VASP, 4 runs (97 to 104 atoms): 402 to 844 s each on 16 vCPUs (AMD EPYC).", "r²SCAN response to a field in VASP, with no result: 147 s on 16 vCPUs (AMD EPYC)."]}